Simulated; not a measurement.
{"formula": "Bi2Pt2O7", "space_group": "Fd-3m", "property": "point defect", "of": {"defect": "Pt on Bi's site"}, "method": {"name": "HSE06 supercell at one k-point, with the atoms held where r²SCAN left them after a search in PBEsol, and corrected for its size", "program": "VASP 6.6.1, with our DFT code for the band gap and the permittivities, and pydefect 0.10.1 for the correction"}, "notes": ["Where Pt has a partly filled d or f shell, its levels are less sure, since its structures and spins come from semilocal functionals, and a hybrid too can misplace such a shell.", "Each charge's spin was chosen at a k-point that splits degenerate levels, and in PBEsol unless another came close there, so a higher one may be the true one. Only the nearest neighbours are listed, so longer bonds may be left out.", "The remaining notes are on the crystal's structure and ground state.", "The ground state's two gaps alone don't show whether spin–orbit coupling has inverted the bands.", "With spin–orbit coupling a gap in r²SCAN is usually too narrow, unless the bands are inverted, so it needn't be nearer the real one than the gap without."], "caution": "Some of these results are doubtful; see the notes after them.", "structure": {"origin_choice": 2, "cell": {"a": 10.423}, "sites": [["Bi", "16c", 0, 0, 0], ["Pt", "16d", 0.5, 0.5, 0.5], ["O", "8a", 0.125, 0.125, 0.125], ["O", "48f", 0.4183, 0.125, 0.125]], "relaxed_in": "r²SCAN", "starting_structure": "a calculated one from the Materials Project"}, "values": {"host_band_gap_eV": 2.09, "stable_charges": [1, -1], "transition_levels": [{"charges": "+1/-1", "above_valence_band_eV": 0.65, "below_conduction_band_eV": 1.44}]}, "ground_state": {"method": "r²SCAN", "program": "our DFT code", "energy_above_hull_meV_per_atom": 11, "magnetic_order": "none"}, "notes_on_the_results": {"notes": ["Charges from +3 to −1 were calculated, in a supercell of 88 atoms whose images lie 10.4 Å apart. There, at one mean-value k-point, away from Γ, VASP relaxed 16 defect structures with PBEsol, and then, with r²SCAN, the best at each charge that the defect held. A relaxation stops, often at its first step in the second functional, once it is predicted to gain under 4 meV more in the first or 8 meV in the second, and that gain is counted. One that runs out of steps may have up to 50 meV left. The size correction (after Kumagai and Oba) uses a static permittivity of 34.", "VASP then ran HSE06 on three of the defect's structures and on the perfect cell, with the atoms held. Those are the states that were stable in r²SCAN or might become so, with any other spin that lay lowest in PBEsol but that neither of the two could hold, and the hybrid hasn't tested any other charge. The valence-band top is the perfect cell's highest level, moved by r²SCAN's step from its k-point to the true top, and the gap of 2.1 eV is HSE06's by our DFT code. These values leave out spin–orbit coupling, which narrows the ground state's gap by 0.25 eV.", "As the Fermi level rises through the gap, the defect's charge goes from +1 to −1. (+1/−1) lies 0.65 eV above the valence-band top and 1.44 eV below the conduction-band bottom. It takes more than one electron at once (negative U), and there the charge 0 lies 0.15 eV higher.", "Counting from the valence-band top, the study from r²SCAN's energies, in the same gap, has (+1/−1) at 0.69 eV.", "At a charge of +1, it has 5 O at 1.89 to 2.10 Å, where Bi had 8 O at 2.26 to 2.54 Å (of which 3 O are now 3.18 to 3.48 Å away), and lies 0.9 Å off the site. At a charge of −1, it has 8 O at 1.98 to 2.56 Å, where Bi had 8 O at 2.26 to 2.54 Å.", "At a charge of +1, HSE06 leaves a force of 0.9 eV/Å, net of any in the perfect cell, on an atom, so that state might gain up to some tenths of an eV by relaxing.", "The remaining notes are on the crystal's structure and ground state.", "In our tests on compounds of Rh, Ir, Pd, Pt or Au with oxygen or a halogen, so narrow a gap in r²SCAN was typically 45 to 65% narrower than HSE06's, which may itself be too wide."], "on_the_method": {"known_error": "This sort of defect wasn't checked systematically, but donors' levels deeper than 0.1 eV were 0.3 eV from measured ones on average, and anion vacancies' 0.5 eV."}}, "run_times": {"this_property": ["Our DFT code, HSE06 single point (22 atoms, 4×4×4 k-mesh): 23 s on 16 vCPUs (AMD EPYC).", "Our DFT code, r²SCAN single point with band energies (22 atoms, 4×4×4 k-mesh, bands at 4 k-points): 14 s on 4 vCPUs (Intel Xeon).", "Our DFT code, r²SCAN DFPT Γ-point phonons, permittivity and Born charges with their ground state (22 atoms, 5×5×5 k-mesh, further k-points of its own for the field's response): 86 s on 16 vCPUs (AMD EPYC).", "Our DFT code, r²SCAN DFPT Γ-point phonons with their ground state (22 atoms, 7×7×7 k-mesh): 2.9 min on 16 vCPUs (AMD EPYC).", "pydefect, finite-size charge corrections, 17 runs: 1 to 3 s each on 4 vCPUs (AMD EPYC), summing to 34 s.", "Its runs, timed or not, include those on the perfect crystal, and the semilocal search for the defect's structures."]}}